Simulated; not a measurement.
{"fragment": "CH3C(O)NC", "formula": "C3H3NO", "face": "Rh(111)", "about": "Part of a network of reactions for the thermal atomic layer deposition of Rh on itself. The slab was cut from the crystal at rev-vdW-DF2's lattice (a = 3.811 Å), and is 6.6 Å thick, with its lowest 50% of atoms held. In rev-vdW-DF2's tests of this slab with Cl, CO and an adatom, a finer k-mesh than the energies' moved an energy of adsorption by up to 0.01 eV (0.6%), a wider cell (where the site was the same) by 0.04 eV (2.1%), and more held layers by 0.06 eV (3.0%), where the percentages are of those energies' mean size. The clean slab has no moment in rev-vdW-DF2, but r²SCAN+rVV10 has a magnetic state that is 3 meV an atom lower, which isn't used.", "method": "Plane-wave PAW DFT. rev-vdW-DF2 made the structures and vibrations, from starts that learned potentials proposed, and r²SCAN+rVV10, optB88-vdW and RPBE are single points on those structures. optB88-vdW is close kin to rev-vdW-DF2, so their agreement shows little, and RPBE has no dispersion, so it binds large fragments too weakly. A star marks what is adsorbed. Each fragment is alone in its cell on a clean face, where a film that grows is crowded and rough. Energies are electronic, with no zero-point energy unless they say so. The slab is Rh64, with its lowest 32 atoms held, in a cell of 1.01 nm² by 25 Å, with a dipole correction. Its k-mesh is 2×2 shifted for structures and 3×3 shifted for energies, which are extrapolated from a Gaussian smearing of 0.2 eV. Each energy had a search for lower electronic states. rev-vdW-DF2's also tested for a magnet, and the other methods have spin only where it found one. Free molecules and solids were relaxed in rev-vdW-DF2 too, in cells and meshes of their own, and each method has one cutoff for them and the slab. Atoms count as bonded within 1.22 times the sum of their covalent radii plus 0.1 Å, and hollows of different stacking aren't told apart. Wavenumbers are with the slab held still, so by the reduced mass the stretch of a bond to one of its atoms is too low, by up to about half where that atom is much the lighter.", "search": "The learned potential PET-MAD relaxed 112 starts, which were made by docking it at random sites. It then tried 96 changes to the lowest. Another learned potential relaxed 144 more starts. DFT relaxed 3 of the proposed structures.", "known_errors": ["Against 9 binding energies of H, O and small molecules on Ru, Rh and Ir, derived from measurements, the mean absolute error was 0.33 eV (29% of the mean size) in rev-vdW-DF2, 0.49 (43%) in r²SCAN+rVV10, 0.33 (29%) in optB88-vdW and 0.29 (25%) in RPBE. In rev-vdW-DF2, all of them were too strong. RPBE's error is mostly that of NH₃ and two alkanes, which it binds too weakly or not at all. In rev-vdW-DF2, 7 differences between them of over 0.2 eV (0.61 on average) were 25% off, and 100% had the right sign. So rev-vdW-DF2 missed our pass mark (0.2 eV and 25%, with differences under 50% off and 85% right in sign). Trends between faces are barely tested. No measured case had a halogen, a precursor or a large ligand, or was on Mo or a compound.", "A random 75 early fragments were searched again, about three times as hard and from another seed. In rev-vdW-DF2 that found a state over 0.1 eV lower (3% of a mean formation energy) in 6 of them, by at most 0.8 eV. The larger ones among them had had about 50 to 65 starts on PET-MAD, where later ones have 112."], "formation_energy_eV": {"reaction": "3 CH4(g) + NH3(g) + H2O(g) → CH3C(O)NC* + 7 H2(g)", "rev-vdW-DF2": 3.27, "r²SCAN+rVV10": 3.62, "optB88-vdW": 3.19, "RPBE": 4.65, "range": "1.46 eV, 40% of their mean size (0.43 eV without RPBE)", "signs": "agree"}, "in_rev-vdW-DF2": {"bonded": "C to 3 Rh; O to 1 Rh", "bonds_to_the_slab_Å": {"C1–Rh(s)": [2.01, 2.01, 2.04], "O8–Rh(s)": [2.07]}, "own_bonds_Å": {"C1–N2": 1.3, "N2–C3": 1.34, "C3–C4": 1.5, "C4–H5": 1.1, "C4–H6": 1.09, "C4–H7": 1.1, "C3–O8": 1.28}, "bader_charge_e": -0.54, "bader_charges_e": {"C1": 0.3, "N2": -1.19, "C3": 1.27, "C4": 0.04, "H5": 0.04, "H6": 0.04, "H7": 0.04, "O8": -1.07}, "work_function_eV": {"clean": 5.43, "with_it": 4.93}, "d_band_centre_of_the_bonded_atoms_when_clean_eV": -1.77, "largest_move_of_a_slab_atom_Å": 0.14, "wavenumbers_cm-1": "52 59 126 151 196 223 281 400 457 523 567 637 862 1000 1009 1268 1325 1351 1412 1427 1430 2955 3021 3070", "poses_and_their_eV_above_it_on_the_structures_mesh": [["C to 3 Rh; O to 1 Rh", 0.0], ["C to 3 Rh; O to 1 Rh", 0.05], ["C to 3 Rh; O to 1 Rh", 0.12]], "structure_Å": "C1 0.00 0.00 1.27; N2 -0.01 -0.38 2.52; C3 -0.01 -1.66 2.93; C4 0.01 -1.91 4.41; H5 1.03 -2.21 4.70; H6 -0.26 -1.00 4.96; H7 -0.66 -2.74 4.66; O8 -0.01 -2.70 2.19; Rh(s) -1.43 -0.65 0.01; Rh(s) 1.42 -0.66 0.01; Rh(s) -0.01 1.69 0.14; Rh(s) 0.00 -2.96 0.13"}, "run_times": ["a search for a fragment's poses with the learned potential PET-MAD (72 atoms): 682 s on 16 vCPUs (AMD EPYC).", "relaxations with a learned potential, and not DFT (72 atoms): 21 s on one shared H100.", "rev-vdW-DF2 relaxation of a slab, 4 runs (64 to 72 atoms): 27 to 231 s each on 16 vCPUs (AMD EPYC, Intel Xeon).", "rev-vdW-DF2 single point on a slab, with a search for lower electronic states, 3 runs (64 to 72 atoms): 18 to 365 s each on 16 vCPUs (AMD EPYC).", "r²SCAN+rVV10 single point on a slab, with a search for lower electronic states, 2 runs (64 to 72 atoms): 101 to 286 s each on 16 vCPUs (AMD EPYC, Intel Xeon).", "optB88-vdW single point on a slab, with a search for lower electronic states, 2 runs (64 to 72 atoms): 40 to 55 s each on 16 vCPUs (AMD EPYC).", "RPBE single point on a slab, with a search for lower electronic states, 2 runs (64 to 72 atoms): 29 to 44 s each on 16 vCPUs (AMD EPYC).", "rev-vdW-DF2 force constants of an adsorbate by finite differences in the DFT code, 2 runs (72 atoms): 394 to 2,198 s each on 16 vCPUs (AMD EPYC, Intel Xeon)."]}